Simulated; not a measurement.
{"formula": "Ba2Ag3AlSn4", "space_group": "P-4m2", "property": "optical response and colour of a metal", "method": {"name": "r²SCAN", "program": "dft", "known_error": "In our tests on 21 metals, its reflectance near 633 nm missed the measured one by 4 percentage points in the median, but by 19 to 28 in copper, TiN and AuAl₂, and in an earlier test by 38 in VN."}, "notes": ["The spectrum is that of independent particles, without local fields or spin–orbit coupling. The free electrons' damping isn't calculated, but taken as 0.1 eV. The transitions between bands are smeared by 0.1 eV, and their lifetimes, which would smooth peaks and dips, are left out.", "A reflectance is a flat surface's at normal incidence, and the colour is that of its mirror reflection in daylight. They and ε are means over polarisations. The film is free-standing and has that mean ε, and the sunlight is AM1.5G. The sphere is far smaller than the wavelength, and a value for a range is a mean over photon energy. The dip is the lowest clear local minimum from 390 to 750 nm, and its place is only rough.", "r²SCAN puts the filled d bands of Ag too high, so any transitions from them begin too low, in a true metal by some tenths of an eV.", "The lowest plasmon is taken as the first energy at which ε₁ rises through zero with an ε₂ under 2, or under 5 if that zero is sharp. The strongest peak of energy loss can lie far higher. Over 8 eV ε₁ often grazes zero, so the plasmon can be many eV wide, and another zero could have counted. Its energy hasn't been tested against measurement."], "structure": {"cell": {"a": 4.7, "c": 12.071}, "sites": [["Ba", "2g", 0, 0.5, 0.2464], ["Ag", "1a", 0, 0, 0], ["Ag", "2g", 0, 0.5, 0.638], ["Al", "1b", 0.5, 0.5, 0], ["Sn", "1c", 0.5, 0.5, 0.5], ["Sn", "1d", 0, 0, 0.5], ["Sn", "2g", 0, 0.5, 0.8686]], "relaxed_in": "r²SCAN", "starting_structure": "a calculated one from the Alexandria database"}, "values": {"unscreened_plasma_energy_of_free_electrons_eV": 4.34, "least_unscreened_plasma_energy_over_polarisations_eV": 2.18, "polarisation_of_plasmon_and_onset": "across c", "lowest_plasmon_eV": 11.32, "interband_onset_eV": null, "reflectance_percent": {"450 nm": 51, "550 nm": 50, "633 nm": 46, "650 nm": 47}, "permittivity_at_633_nm": {"ε1": 4.5, "ε2": 15}, "dip_in_reflectance": {"wavelength_nm": 620, "reflectance_percent": 46}, "interband_ε2": {"0.5 eV": 36, "0.75 eV": 23, "1 eV": 14, "1.25 eV": 10, "1.5 eV": 12, "2 eV": 15, "3 eV": 14, "5 eV": 5.6}, "colour_CIELAB": {"L*": 75, "a*": -2, "b*": -3, "C*": 4}, "sunlight_absorbed_by_an_opaque_piece_percent": 45, "daylight_through_a_10_nm_film_percent": 26, "width_of_hyperbolic_range_eV": 0.05, "absorption_of_a_small_sphere_in_water_um2_per_um3": {"400 to 700 nm": 15, "700 to 1350 nm": 7.6}, "mean_interband_ε2_from_800_to_2500_nm": 18}, "ground_state": {"method": "r²SCAN", "program": "dft", "energy_above_hull_meV_per_atom": 15, "magnetic_order": "none"}, "notes_on_the_results": {"notes": ["The free electrons' plasma energy is 4.34 eV (5.1 across c and 2.2 along c). The plasmon is given for light polarised across c, where the crystal conducts best. That polarisation's ε₁ first rises through zero at 1.82 eV, but with an ε₂ of 14 that is too damped to count as a plasmon. The lowest zero that is sharp, or has little loss, is the plasmon at 11.32 eV.", "Up to 8 eV, the mean ε₂ of the transitions between bands has a local peak of 18 at 2.3 eV. For light polarised across c, the ε₂ of the transitions between bands is already over 1 at 0.3 eV, the lowest energy that is looked at, so no onset is given. A clear window, in which it stays under 1 just above the plasmon, is looked for only where the plasmon lies under 5 eV.", "At 633 nm, depending on the polarisation, it reflects 45% across c and 48% along c, a contrast of 3 points.", "The absorption of a small sphere of it in water has no strong, clear peak between 0.5 and 5 eV, but rises to 102 μm² per μm³ by 5 eV. The sphere's plasmon needs ε₁ near −3.5 and a small ε₂.", "From 1.18 eV to 1.23 eV the crystal is hyperbolic: ε₁ is negative for one polarisation and positive for another, and in both larger in size than ε₂. The loss matters least at 1.20 eV, where ε is −14 + 13i across c and 9.1 + 8.4i along c. Its lower end is set by the positive ε₁, and just beyond it ε is 8.1 + 8.2i along c. Its upper end is set by the negative ε₁, and just beyond it ε is −12 + 12i across c."]}, "run_times": {"this_property": ["r²SCAN single point with independent-particle optics (10 atoms, 256 k-points, 128-point k-mesh for the optics, 153 bands, k·p interpolation between the k-points): 2.2 min on 4 vCPUs (AMD EPYC)."]}}